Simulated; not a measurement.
{"series": "Ions by the loss of Cl from InMeₙCl, in the gas", "what_changes": "the number of Me ligands, n", "about": "These values are gathered from the members' own records, and the series may have further members that aren't given here. A pair of members is compared in the methods that have both. The methods disagree on it if two put it in opposite orders, each by more than any stated margin, and it's otherwise too close to tell if one is within that margin. Signs are counted likewise. A percentage is null where the mean size is within the margin. Agreement between methods doesn't show that they're right.", "quantities": [{"quantity": "the threshold at 0 K of dissociative attachment, with the electron on what is lost, in eV", "methods_and_checks": ["A threshold is the least energy that an electron has to bring for the parts at rest, with no barrier or resonance calculated, and a negative one means that the step gives out energy. Single points in PySCF, in a triple-zeta basis with diffuse functions (quadruple zeta for CCSD(T)), on ωB97X-D3(BJ) structures, with a shared spin–orbit shift and, unless the value is vertical, zero-point energy. A member may never have been made. Each ion has the lowest form that any start reached. Other isomers weren't searched for, and may lie lower. Thresholds of attachment aren't checked against measurements."], "members": [{"member": "e⁻ + InMeCl → InMe + Cl⁻", "ωB97M-V": -0.81, "PBE0-D3(BJ)": -0.68, "r²SCAN-D4": -0.59, "B2GP-PLYP-D3(BJ)": -0.8, "CCSD(T)": -0.85}, {"member": "e⁻ + InMe2Cl → InMe2 + Cl⁻", "ωB97M-V": 0.77, "PBE0-D3(BJ)": 0.76, "r²SCAN-D4": 0.72, "B2GP-PLYP-D3(BJ)": 0.79, "CCSD(T)": 0.8}], "agreement": {"margin": 0.05, "all methods": {"on_each_member's_sign": {"agree": 2, "disagree": 0}, "on_each_pair's_order": {"agree": 1, "disagree": 0}}, "PBE0-D3(BJ) against ωB97M-V": {"on_each_member's_sign": {"agree": 2, "disagree": 0}, "on_each_pair's_order": {"agree": 1, "disagree": 0}, "mean_difference": 0.06, "mean_absolute_difference_as_percent_of_the_mean_size": 8.9, "mean_absolute_difference_in_changes_between_members_as_percent_of_their_mean_size": 8.9}, "r²SCAN-D4 against ωB97M-V": {"on_each_member's_sign": {"agree": 2, "disagree": 0}, "on_each_pair's_order": {"agree": 1, "disagree": 0}, "mean_difference": 0.085, "mean_absolute_difference_as_percent_of_the_mean_size": 17.1, "mean_absolute_difference_in_changes_between_members_as_percent_of_their_mean_size": 17.1}, "B2GP-PLYP-D3(BJ) against ωB97M-V": {"on_each_member's_sign": {"agree": 2, "disagree": 0}, "on_each_pair's_order": {"agree": 1, "disagree": 0}, "mean_difference": 0.015, "mean_absolute_difference_as_percent_of_the_mean_size": 1.9, "mean_absolute_difference_in_changes_between_members_as_percent_of_their_mean_size": 0.6}, "CCSD(T) against ωB97M-V": {"on_each_member's_sign": {"agree": 2, "disagree": 0}, "on_each_pair's_order": {"agree": 1, "disagree": 0}, "mean_difference": -0.005, "mean_absolute_difference_as_percent_of_the_mean_size": 4.4, "mean_absolute_difference_in_changes_between_members_as_percent_of_their_mean_size": 4.4}}}, {"quantity": "the threshold at 0 K of dissociative ionisation, in eV", "methods_and_checks": ["A threshold is the least energy that an electron has to bring for the parts at rest, with no barrier or resonance calculated, and a negative one means that the step gives out energy. Single points in PySCF, in a triple-zeta basis with diffuse functions (quadruple zeta for CCSD(T)), on ωB97X-D3(BJ) structures, with a shared spin–orbit shift and, unless the value is vertical, zero-point energy. A member may never have been made. Each ion has the lowest form that any start reached. Other isomers weren't searched for, and may lie lower. The check that follows covers only the members that are marked as within it. On 16 measured thresholds of dissociative ionisation (of halomethanes, three hydrides and three carbonyls), ωB97M-V is off by a mean of 0.25 eV (2.1%), which passes the limit of 3% that was set beforehand, as do its trends."], "members": [{"member": "e⁻ + InMeCl → InMe⁺ + Cl + 2 e⁻", "ωB97M-V": 10.18, "PBE0-D3(BJ)": 10.13, "r²SCAN-D4": 10.24, "B2GP-PLYP-D3(BJ)": 10.03, "CCSD(T)": 10.1}, {"member": "e⁻ + InMe2Cl → InMe2⁺ + Cl + 2 e⁻", "ωB97M-V": 10.17, "PBE0-D3(BJ)": 10.09, "r²SCAN-D4": 10.19, "B2GP-PLYP-D3(BJ)": 10.08, "CCSD(T)": 10.17}], "agreement": {"margin": 0.05, "all methods": {"on_each_member's_sign": {"agree": 2, "disagree": 0}, "on_each_pair's_order": {"agree": 0, "disagree": 0, "too_close_to_tell": 1}}, "PBE0-D3(BJ) against ωB97M-V": {"on_each_member's_sign": {"agree": 2, "disagree": 0}, "on_each_pair's_order": {"agree": 0, "disagree": 0, "too_close_to_tell": 1}, "mean_difference": -0.065, "mean_absolute_difference_as_percent_of_the_mean_size": 0.6, "mean_absolute_difference_in_changes_between_members_as_percent_of_their_mean_size": null}, "r²SCAN-D4 against ωB97M-V": {"on_each_member's_sign": {"agree": 2, "disagree": 0}, "on_each_pair's_order": {"agree": 0, "disagree": 0, "too_close_to_tell": 1}, "mean_difference": 0.04, "mean_absolute_difference_as_percent_of_the_mean_size": 0.4, "mean_absolute_difference_in_changes_between_members_as_percent_of_their_mean_size": null}, "B2GP-PLYP-D3(BJ) against ωB97M-V": {"on_each_member's_sign": {"agree": 2, "disagree": 0}, "on_each_pair's_order": {"agree": 0, "disagree": 0, "too_close_to_tell": 1}, "mean_difference": -0.12, "mean_absolute_difference_as_percent_of_the_mean_size": 1.2, "mean_absolute_difference_in_changes_between_members_as_percent_of_their_mean_size": null}, "CCSD(T) against ωB97M-V": {"on_each_member's_sign": {"agree": 2, "disagree": 0}, "on_each_pair's_order": {"agree": 0, "disagree": 0, "too_close_to_tell": 1}, "mean_difference": -0.04, "mean_absolute_difference_as_percent_of_the_mean_size": 0.4, "mean_absolute_difference_in_changes_between_members_as_percent_of_their_mean_size": null}}}, {"quantity": "the threshold at 0 K of dissociative attachment, with the electron on what remains, in eV", "methods_and_checks": ["A threshold is the least energy that an electron has to bring for the parts at rest, with no barrier or resonance calculated, and a negative one means that the step gives out energy. Single points in PySCF, in a triple-zeta basis with diffuse functions (quadruple zeta for CCSD(T)), on ωB97X-D3(BJ) structures, with a shared spin–orbit shift and, unless the value is vertical, zero-point energy. A member may never have been made. Each ion has the lowest form that any start reached. Other isomers weren't searched for, and may lie lower. Thresholds of attachment aren't checked against measurements."], "members": [{"member": "e⁻ + InMeCl → InMe⁻ + Cl", "ωB97M-V": 2.67, "PBE0-D3(BJ)": 2.62, "r²SCAN-D4": 2.69, "B2GP-PLYP-D3(BJ)": 2.6, "CCSD(T)": 2.52}, {"member": "e⁻ + InMe2Cl → InMe2⁻ + Cl", "ωB97M-V": 3.13, "PBE0-D3(BJ)": 3.12, "r²SCAN-D4": 3.13, "B2GP-PLYP-D3(BJ)": 3.06, "CCSD(T)": 3.0}], "agreement": {"margin": 0.05, "all methods": {"on_each_member's_sign": {"agree": 2, "disagree": 0}, "on_each_pair's_order": {"agree": 1, "disagree": 0}}, "PBE0-D3(BJ) against ωB97M-V": {"on_each_member's_sign": {"agree": 2, "disagree": 0}, "on_each_pair's_order": {"agree": 1, "disagree": 0}, "mean_difference": -0.03, "mean_absolute_difference_as_percent_of_the_mean_size": 1.0, "mean_absolute_difference_in_changes_between_members_as_percent_of_their_mean_size": 8.7}, "r²SCAN-D4 against ωB97M-V": {"on_each_member's_sign": {"agree": 2, "disagree": 0}, "on_each_pair's_order": {"agree": 1, "disagree": 0}, "mean_difference": 0.01, "mean_absolute_difference_as_percent_of_the_mean_size": 0.3, "mean_absolute_difference_in_changes_between_members_as_percent_of_their_mean_size": 4.3}, "B2GP-PLYP-D3(BJ) against ωB97M-V": {"on_each_member's_sign": {"agree": 2, "disagree": 0}, "on_each_pair's_order": {"agree": 1, "disagree": 0}, "mean_difference": -0.07, "mean_absolute_difference_as_percent_of_the_mean_size": 2.4, "mean_absolute_difference_in_changes_between_members_as_percent_of_their_mean_size": 0.0}, "CCSD(T) against ωB97M-V": {"on_each_member's_sign": {"agree": 2, "disagree": 0}, "on_each_pair's_order": {"agree": 1, "disagree": 0}, "mean_difference": -0.14, "mean_absolute_difference_as_percent_of_the_mean_size": 4.8, "mean_absolute_difference_in_changes_between_members_as_percent_of_their_mean_size": 4.3}}}]}